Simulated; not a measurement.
{"reaction": "GaCl2(NEt2) → GaCl(NEt2) + Cl", "what": "Loss of Cl from dichloro(diethylamido)gallium as a radical, in the gas", "ligands": {"NEt2": "diethylamido"}, "about": "Each species is calculated as one uncharged molecule in vacuum, in its lowest form found, whatever its form in a real solid, liquid or vapour. Molecules are chosen to fill series, and some have never been made.", "series": ["Loss of Cl from MCl2(NEt2) as a radical, in the gas", "Loss of X from Ga(NEt2)X2 as a radical, in the gas", "Loss of Cl from GaCl2Z as a radical, in the gas"], "method": {"program": "The DFT code, in Gaussian basis sets, with all electrons and scalar relativity (X2C).", "structures": "Shapes, conformers and spins were searched with the learned potential OrbMol-v2. The lowest few of each spin were then relaxed in PBE0-D3(BJ), which also gave the harmonic vibrations. That used x2c-TZVPPall on C and H, and the energies' basis on other atoms.", "energies": "Single points on those structures, each with a search for lower electronic states, in x2c-TZVPPall (quadruple zeta from K on) with added diffuse functions, and with no counterpoise correction. Open shells are unrestricted, and so is a singlet where that lowers it. Each species has the spin that is lowest in ωB97M-V, which is the main method. ωB97M(2) is a double hybrid.", "CCSD(T)": "On restricted Hartree–Fock orbitals, in x2c-TZVPPall, plus MP2's change on going to x2c-QZVPPall with added diffuse functions. Hf to Hg instead have cc-pwCVTZ-PP and cc-pwCVQZ-PP, with core potentials. The valence is correlated, with any shells just under it, and the rest is frozen. It isn't extrapolated to a complete basis.", "thermal_terms": "An ideal gas at 1 bar, of rigid rotors with PBE0-D3(BJ)'s unscaled harmonic vibrations. The entropy of modes under about 100 cm⁻¹ is damped by Grimme's formula. Only one conformer counts, so entropies and free energies of floppy molecules are rough. All the methods share these terms, and the spin–orbit shift.", "charges_and_bond_orders": "Intrinsic charges and spin populations come from the DFT code's own form of intrinsic atomic orbitals, and bond orders are Wiberg–Mayer indices in similar orbitals.", "spin_orbit_coupling": "Only degenerate radicals' first-order lowering is counted, from their PBE0 orbitals, or for a free atom from the DFT code's built-in PBE atom."}, "check_against_measurements": "This reaction counts as unchecked, as the check had too few cases like it. On 36 measured main-group bond enthalpies (nearly all to H, halogens or alkyls, and none of them to Ga or In), ωB97M-V is off by a mean of 10 kJ/mol (3.1%), and passes the marks that were set beforehand.", "check_of_the_search": "Of 139 random reactions that were searched again, with 2.5 times the effort and other random starts, 0 of 263 species and 2 of 32 saddles came out over 4 kJ/mol lower. The largest fall in a barrier was 41 kJ/mol (13%). The reaction enthalpies moved by a mean of 0.1 kJ/mol (0.04%). That leaves out 1 whose repeat hadn't ended.", "products_less_reactants": {"enthalpy_at_298_K_kJ_per_mol": {"ωB97M-V": 423.2, "PBE0-D3(BJ)": 416.6, "r²SCAN-D4": 415.3, "ωB97M(2)": 424.7, "CCSD(T)": 423.3}, "agreement": "The 5 values agree on its sign. They span 9 kJ/mol, or 2% of ωB97M-V's.", "its_parts_kJ_per_mol": {"ωB97M-V electronic energy": 430.7, "spin–orbit shift": -3.7, "PBE0-D3(BJ) zero-point energy": -6.0, "heating to 298 K": 2.1}, "PBE0-D3(BJ)_entropy_at_298_K_J_per_mol_K": 144, "ωB97M-V_Gibbs_energy_at_1_bar_kJ_per_mol": {"298 K": 380, "500 K": 350, "700 K": 320}, "D3(BJ)_dispersion's_part_of_PBE0's_value_kJ_per_mol": 5.5}, "the_broken_bond_in_PBE0-D3(BJ)": {"ligand": "Cl", "distances_Å": {"Ga–Cl": 2.12}, "bond_order": 0.97, "relaxed_force_constant_N_per_m": 250, "ligand's_intrinsic_charge_e": -0.31, "ligand's_Bader_charge_e": -0.58, "electronic_energy_to_part_the_unrelaxed_fragments_kJ_per_mol": 429, "their_relaxation_afterwards_kJ_per_mol": {"the rest": -6, "the ligand": 0}}, "ceilings_on_the_rate": {"method": "A rough ceiling, as no path was searched: the equilibrium constant, times the rate at which the two products would rejoin if every collision of hard spheres 5 Å across did so, and at most kT/h. A barrier to rejoining, a change of spin or the need to line up makes the real rate lower, perhaps by powers of ten. It's the forward rate alone, in the high-pressure limit, so a small molecule at a reactor's pressure can be far slower, and a surface far faster. The rates aren't checked against measurements, and an error of 10 kJ/mol changes one 8-fold at 300 °C. The methods share their entropies, whose error can be tenfold too, and isn't in the spread.", "200 °C": {"log10_of_the_rate_per_s": {"ωB97M-V": -29.3, "PBE0-D3(BJ)": -28.5, "r²SCAN-D4": -28.4, "ωB97M(2)": -29.4, "CCSD(T)": -29.3}, "spread_across_methods_in_powers_of_ten": 1.0, "in_ωB97M-V": {"set_by": "the products' parting", "ΔH_kJ_per_mol": 423, "log10_of_the_prefactor_of_exp(−ΔH/RT)_per_s": 17.4}}, "300 °C": {"log10_of_the_rate_per_s": {"ωB97M-V": -21.1, "PBE0-D3(BJ)": -20.5, "r²SCAN-D4": -20.4, "ωB97M(2)": -21.3, "CCSD(T)": -21.1}, "spread_across_methods_in_powers_of_ten": 0.8, "in_ωB97M-V": {"set_by": "the products' parting", "ΔH_kJ_per_mol": 423, "log10_of_the_prefactor_of_exp(−ΔH/RT)_per_s": 17.4}}, "400 °C": {"log10_of_the_rate_per_s": {"ωB97M-V": -15.4, "PBE0-D3(BJ)": -14.9, "r²SCAN-D4": -14.8, "ωB97M(2)": -15.5, "CCSD(T)": -15.4}, "spread_across_methods_in_powers_of_ten": 0.7, "in_ωB97M-V": {"set_by": "the products' parting", "ΔH_kJ_per_mol": 423, "log10_of_the_prefactor_of_exp(−ΔH/RT)_per_s": 17.4}}}, "species": [{"species": "GaCl2(NEt2)", "name": "dichloro(diethylamido)gallium", "formula": "C4H10Cl2GaN", "spin": "singlet", "starts_relaxed": {"by the learned potential": 32, "by DFT, until clearly higher": 3}, "in_PBE0-D3(BJ)": {"bonds_to_the_centre": [{"ligand": "Cl", "count": 2, "distances_Å": {"Ga–Cl": 2.12}, "bond_order": 0.97, "relaxed_force_constant_N_per_m": 250, "ligand's_intrinsic_charge_e": -0.31}, {"ligand": "NEt2", "count": 1, "distances_Å": {"Ga–N": 1.786}, "bond_order": 1.01, "relaxed_force_constant_N_per_m": 414, "ligand's_intrinsic_charge_e": -0.22}], "angles_degrees": {"Cl–Ga–Cl": [119], "Cl–Ga–N": [121]}, "centre's_charge_e": {"intrinsic": 0.84, "Bader": 1.61}, "dipole_moment_D": 2.96, "highest_filled_level_eV": -6.85, "orbital_gap_eV": 5.74, "zero_point_energy_kJ_per_mol": 372.2, "entropy_at_298_K_J_per_mol_K": 450, "strongest_harmonic_infrared_bands_[cm⁻¹,km/mol]": [[447, 89], [1058, 68], [1223, 98], [3025, 64], [3128, 110]], "atoms_Å": "Ga 0.000 0.000 0.000; Cl -0.185 1.971 -0.758; Cl 0.972 -0.283 1.863; C -0.394 -1.609 -3.375; C -1.285 -1.225 -2.205; N -0.648 -1.392 -0.912; C -0.564 -2.747 -0.396; C -1.871 -3.256 0.188; H 0.492 -0.973 -3.405; H -0.064 -2.647 -3.306; H -0.930 -1.493 -4.320; H -1.591 -0.182 -2.315; H -2.209 -1.815 -2.233; H 0.211 -2.783 0.373; H -0.227 -3.417 -1.195; H -2.676 -3.237 -0.548; H -1.761 -4.286 0.533; H -2.175 -2.642 1.038"}}, {"species": "GaCl(NEt2)", "name": "chloro(diethylamido)gallium", "formula": "C4H10ClGaN", "spin": "doublet", "⟨S²⟩_in_ωB97M-V": 0.753, "starts_relaxed": {"by the learned potential": 32, "by DFT, until clearly higher": 3}, "in_PBE0-D3(BJ)": {"bonds_to_the_centre": [{"ligand": "Cl", "count": 1, "distances_Å": {"Ga–Cl": 2.177}, "bond_order": 0.99, "relaxed_force_constant_N_per_m": 191, "ligand's_intrinsic_charge_e": -0.33}, {"ligand": "NEt2", "count": 1, "distances_Å": {"Ga–N": 1.828}, "bond_order": 1.05, "relaxed_force_constant_N_per_m": 315, "ligand's_intrinsic_charge_e": -0.21}], "angles_degrees": {"Cl–Ga–N": [115]}, "centre's_charge_e": {"intrinsic": 0.54, "Bader": 1.06}, "centre's_intrinsic_spin_population": 0.76, "dipole_moment_D": 3.12, "highest_filled_level_eV": -6.23, "orbital_gap_eV": 3.1, "zero_point_energy_kJ_per_mol": 366.3, "entropy_at_298_K_J_per_mol_K": 429, "strongest_harmonic_infrared_bands_[cm⁻¹,km/mol]": [[366, 53], [1184, 53], [2979, 61], [2994, 65], [3127, 87]], "atoms_Å": "Ga 0.000 0.000 0.000; Cl 1.268 -0.648 1.647; C 0.476 3.565 1.159; C 1.159 2.602 0.200; N 0.248 1.734 -0.523; C -0.500 2.376 -1.578; C -1.388 1.424 -2.346; H -0.226 4.222 0.644; H -0.071 3.013 1.925; H 1.216 4.196 1.657; H 1.864 1.983 0.759; H 1.754 3.167 -0.531; H -1.119 3.189 -1.175; H 0.208 2.849 -2.275; H -1.910 1.951 -3.146; H -2.146 0.976 -1.697; H -0.805 0.618 -2.799"}}, {"species": "Cl", "name": "chlorine atom", "formula": "Cl", "smiles": "[Cl]", "spin": "doublet", "⟨S²⟩_in_ωB97M-V": 0.752}], "run_times": ["search over shapes, conformers and spins, with the learned potential OrbMol-v2, 2 runs (17 to 18 atoms): 91 to 145 s each on 4 vCPUs (AMD EPYC).", "PBE0-D3(BJ) relaxations and vibrations, in the DFT code, 2 runs (17 to 18 atoms): 289 to 371 s each on 8 vCPUs (AMD EPYC).", "single points in four functionals, with PBE0's charges and bond orders, in the DFT code, 2 runs (17 to 18 atoms): 113 to 128 s each on 8 vCPUs (AMD EPYC).", "PBE0-D3(BJ) relaxations and vibrations, in the DFT code (1 atoms): 5 s on 4 vCPUs (Intel Xeon).", "single points in four functionals, with PBE0's charges and bond orders, in the DFT code (1 atoms): 7 s on 4 vCPUs (Intel Xeon).", "CCSD(T) in a triple-zeta basis, and MP2 in a quadruple-zeta one, in the DFT code (18 atoms): 398 s on 16 vCPUs (AMD EPYC).", "CCSD(T) in a triple-zeta basis, and MP2 in a quadruple-zeta one, in the DFT code, in which at least one calculation stopped for want of memory (17 atoms): 157 s on 16 vCPUs (AMD EPYC).", "CCSD(T) in a triple-zeta basis, and MP2 in a quadruple-zeta one, in the DFT code (17 atoms): 994 s on 32 vCPUs (AMD EPYC).", "CCSD(T) in a triple-zeta basis, and MP2 in a quadruple-zeta one, in the DFT code (1 atoms): 4 s on 4 vCPUs (AMD EPYC).", "PBE0-D3(BJ) single points of the two unrelaxed fragments, in the DFT code (17 atoms): 13 s on 4 vCPUs (AMD EPYC)."]}